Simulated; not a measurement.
{"formula": "SrHgI2", "space_group": "R-3m", "property": "effective masses", "method": {"name": "r²SCAN+rVV10 without spin–orbit coupling or phonons, as the bare bands' conductivity masses, averaged over each edge's carriers at 300 K", "program": "The DFT code and BoltzTraP2 26.3.1", "known_error": "In our tests against HSE06 with spin–orbit coupling, r²SCAN's mean masses were 8% off for the electrons of 12 semiconductors and 13% off for the holes of nine, which were mostly too light."}, "notes": ["A carrier's mass is the harmonic mean over directions.", "The distance to the next band is the least at one k-point, among the states within 0.1 eV of the edge.", "Spin–orbit coupling on its heavy atoms can change the masses markedly.", "Values are capped at 50 mₑ. A heavier mass is only rough, and the interpolation's noise can make it far too light.", "Coordinates of k are in the reciprocal axes of the conventional cell.", "The remaining notes are on the crystal's structure and ground state.", "The gap of a halide in r²SCAN+rVV10 is typically 25 to 35% too narrow, by our tests."], "caution": "The crystal's structure or ground state is in some doubt; see the notes after the results.", "structure": {"cell": {"a": 4.688, "c": 28.266}, "sites": [["Sr", "3a", 0, 0, 0], ["Hg", "3b", 0, 0, 0.5], ["I", "6c", 0, 0, 0.2682]], "relaxed_in": "r²SCAN+rVV10", "starting_structure": "a calculated one from the Alexandria database"}, "values": {"electron_mass_mₑ": 0.88, "electron_masses_by_direction_mₑ": {"in the ab plane": 0.59, "along c": "over 50"}, "electron_density_of_states_mass_mₑ": 4.4, "effective_density_of_conduction_states_at_300_K_per_cm3": 2.3e+20, "conduction_bottom_at": "zone-boundary point k = (0, 0.5, 1)", "distance_to_the_next_conduction_band_eV": 0.21, "hole_mass_mₑ": 0.7, "hole_masses_by_direction_mₑ": {"in the ab plane": 1.6, "along c": 0.33}, "hole_density_of_states_mass_mₑ": 0.88, "effective_density_of_valence_states_at_300_K_per_cm3": 2.1e+19, "valence_top_at": "zone-boundary point k = (0, 0, 1.5)", "distance_to_the_next_valence_band_eV": 1.03}, "ground_state": {"method": "r²SCAN+rVV10", "program": "dft", "energy_above_hull_meV_per_atom": 122, "magnetic_order": "none"}, "notes_on_the_results": {"notes": ["Electrons, whose edge lies at the zone-boundary point k = (0, 0.5, 1): 0.59 mₑ in the ab plane and 91 along c, with a harmonic mean of 0.88. Their density-of-states mass, with all bands and valleys, is 4.36 mₑ. At the edge's own wavevector, the next band lies 0.26 eV higher. Among the states within 0.1 eV of the edge, that vertical distance falls to about 0.21 eV.", "The remaining notes are on the crystal's structure and ground state.", "The crystal's strongest bonds, judged by their lengths, formed layers before its relaxation, and now form a three-dimensional network."]}, "run_times": {"this_property": ["r²SCAN+rVV10 single point with band energies (4 atoms, 50 k-points, bands at 48 k-points): 13 s on 4 vCPUs (Intel Xeon).", "r²SCAN+rVV10 single point with band energies, 4 runs (4 atoms, 50 k-points): from 6 s (bands at 238 k-points) to 15 s (bands at 320 k-points) on 16 vCPUs (Intel Xeon), summing to 36 s.", "BoltzTraP2, band interpolation and Boltzmann transport (4 atoms, 3 bands, 509 irreducible k-points): 4 s on 4 vCPUs (AMD EPYC).", "Together these used 11 vCPU-minutes."]}}